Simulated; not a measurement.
{"formula": "BaBiPuO6", "space_group": "P-31c", "property": "effective masses", "method": {"name": "r²SCAN without spin–orbit coupling or phonons, as the bare bands' conductivity masses, averaged over each edge's carriers at 300 K", "program": "The DFT code and BoltzTraP2 26.3.1"}, "notes": ["A carrier's mass is the harmonic mean over directions.", "The distance to the next band is the least at one k-point, among the states within 0.1 eV of the edge.", "The masses are averaged over magnetic domains.", "The moments are held in their order, which a real crystal may have lost at 300 K. Another order, even of nearly the same energy, can halve or double a heavy mass.", "Values are capped at 50 mₑ. A heavier mass is only rough, and the interpolation's noise can make it far too light.", "In reality an actinide's 5f bands are much changed by spin–orbit coupling and by correlation, which are left out, so the figures for any edge that is made of them are only a rough guide.", "The remaining notes are on the crystal's structure and ground state.", "A partly filled 5f shell has several states in r²SCAN, and a calculation can end in one that is up to 0.1 eV per atom above the lowest, with another gap and another ranking of the magnetic orders.", "r²SCAN puts the filled 5f levels of plutonium too high and the empty ones too low, so the real gap may be much wider than r²SCAN's, as it was by 1.5 to 2 eV in our tests of three dioxides.", "With spin–orbit coupling a gap in r²SCAN is usually too narrow, so it needn't be nearer the real one than the gap without.", "r²SCAN can choose the wrong magnetic order, or give one to a crystal that really has none."], "caution": "Some of these results are doubtful; see the notes after them.", "values": {"electron_mass_mₑ": 19, "electron_masses_by_direction_mₑ": {"in the ab plane": 13, "along c": "over 50"}, "electron_density_of_states_mass_mₑ": 17, "effective_density_of_conduction_states_at_300_K_per_cm3": 1.8e+21, "distance_to_the_next_conduction_band_of_its_spin_eV": 0.0, "hole_mass_mₑ": 3.6, "hole_masses_by_direction_mₑ": {"in the ab plane": 3.2, "along c": 4.9}, "hole_density_of_states_mass_mₑ": 5.8, "effective_density_of_valence_states_at_300_K_per_cm3": 3.5e+20, "distance_to_the_next_valence_band_of_its_spin_eV": 0.0}, "structure": {"cell": {"a": 5.898, "c": 10.843}, "sites": [["Ba", "2b", 0, 0, 0], ["Bi", "2c", "1/3", "2/3", 0.25], ["Pu", "2d", "2/3", "1/3", 0.25], ["O", "12i", 0.0413, 0.3916, 0.6473]], "relaxed_in": "r²SCAN", "starting_structure": "a calculated one from the Alexandria database"}, "ground_state": {"method": "r²SCAN", "program": "dft", "energy_above_hull_meV_per_atom": 86, "magnetic_order": "antiferromagnetic", "kind_of_order_is_decided_in_this_method": false}, "notes_on_the_results": {"notes": ["Electrons: 12.7 mₑ in the ab plane and 410 along c, with a harmonic mean of 18.7. Their density-of-states mass, with all bands and valleys, is 17.2 mₑ. At the edge's own wavevector, the next band of its spin lies 0.01 eV higher. Among the states within 0.1 eV of the edge, that vertical distance falls to zero.", "Two bands of one spin meet at the valence top, to within 5 meV.", "The magnetic cell is twice as large as the crystal's primitive cell. That folds the bands, so the next band can be the same one, brought from another wavevector.", "The remaining notes are on the crystal's structure and ground state.", "The ground state's moments on plutonium are the spins alone, without the orbital moments that spin–orbit coupling brings. The real moments on plutonium, and their order, may be quite different, or they may vanish.", "The magnetic order is undecided, since the lowest states are too close to rank with confidence.", "The ground state's band edges weren't searched for again with spin–orbit coupling, so its gap with that may be too wide."], "on_the_method": {"known_error": "We have no test on magnets or on bands as narrow as its electrons' and holes', whose masses depend strongly on the functional, and whose real carriers often hop as small polarons."}}, "run_times": {"this_property": ["r²SCAN single point with band energies, 8 runs (36 atoms, 96 k-points, spin-polarised): from 3.0 min (bands at 1 k-point) to 9.2 min (bands at 160 k-points) on 16 vCPUs (Intel Xeon), summing to 58 min.", "BoltzTraP2, band interpolation and Boltzmann transport (36 atoms, 48 bands, 319 irreducible k-points): 9 s on 4 vCPUs (AMD EPYC).", "Together these used 15 vCPU-hours."]}}